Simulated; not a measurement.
{"formula": "SnGe3Te4", "space_group": "Pmn2_1", "property": "Seebeck coefficient against doping and temperature", "of": {"carriers": "holes"}, "method": {"name": "Boltzmann equation at a constant relaxation time, on HSE06's bands with spin–orbit coupling, as our own script fitted them to its levels and r²SCAN's", "program": "The DFT code and BoltzTraP2 26.3.1", "known_error": "In our tests on 16 doped crystals with gaps under 1 eV in r²SCAN, it missed 66 measured coefficients by 20 μV/K in the median, and nine in ten by under 70."}, "notes": ["BoltzTraP2 interpolated the bands from 671 k-points that symmetry leaves distinct, and misses further points near the edges by about 8 meV.", "The undoped values hang on the gap, and the coefficient above all on the assumption that electrons and holes have the same relaxation time. At 300 and 600 K they hold only for a perfect crystal, since a real one's defects can outnumber so few carriers. At 300 K the coefficient can be tens of μV/K off, since the sums count no state over 18 kT from the Fermi level.", "Each mass is that of one parabolic band with as many holes and the same conductivity or Seebeck coefficient. Those are of the holes alone, and count the undoped crystal's own among them.", "The values without an axis are for grains of all orientations side by side.", "While one sign of carrier conducts, the coefficient depends on how the relaxation time changes with energy, and not on its length. The second set of values has scattering in proportion to the density of states, which in doped crystals missed measurements by more, nearly always falling short, and sometimes had the wrong sign.", "Doping only moves the Fermi level in the static crystal's bands, which is crude at 10²¹ per cm³. Phonon drag and polarons are left out, and whether the crystal can be so doped or so heated isn't calculated.", "The remaining notes are on the crystal's structure and ground state.", "Without spin–orbit coupling, a narrow gap in r²SCAN+rVV10 of a compound of Sb, Te, Hg or Tl can be too wide as well as too narrow."], "caution": "Some of these results are doubtful; see the notes after them.", "structure": {"cell": {"a": 12.126, "b": 6.128, "c": 6.145}, "sites": [["Sn", "2a", 0, 0.2387, 0], ["Ge", "2a", 0, 0.7777, 0.4872], ["Ge", "4b", 0.2495, 0.2838, 0.4846], ["Te", "2a", 0, 0.2435, 0.5167], ["Te", "2a", 0, 0.7458, 0.033], ["Te", "4b", 0.2435, 0.7411, 0.5326]], "relaxed_in": "r²SCAN+rVV10", "starting_structure": "a calculated one from the Alexandria database"}, "values": {"net_doping_per_cm3": [1e+18, 1e+19, 1e+20, 1e+21], "seebeck_coefficient_microvolt_per_K": {"300 K": [434, 249, 111, 45], "600 K": [564, 376, 202, 79], "900 K": [265, 425, 261, 104]}, "seebeck_coefficient_with_scattering_by_density_of_states_microvolt_per_K": {"300 K": [342, 160, 39, 20], "600 K": [451, 263, 98, 30], "900 K": [282, 321, 155, 43]}, "seebeck_coefficient_by_axis_microvolt_per_K": {"a": {"300 K": [462, 272, 117, 51], "600 K": [582, 392, 213, 87], "900 K": [300, 441, 274, 112]}, "b": {"300 K": [422, 238, 103, 28], "600 K": [544, 355, 180, 57], "900 K": [264, 400, 235, 83]}, "c": {"300 K": [394, 217, 112, 58], "600 K": [560, 380, 223, 91], "900 K": [152, 430, 283, 114]}}, "conductivity_over_relaxation_time_1e18_per_ohm_m_s": {"300 K": [0.13, 1.3, 13, 86], "600 K": [0.12, 1.2, 11, 81], "900 K": [0.32, 1.0, 9.5, 74]}, "conductivity_over_relaxation_time_by_axis_1e18_per_ohm_m_s": {"a": {"300 K": [0.15, 1.6, 18, 140], "600 K": [0.17, 1.7, 16, 140], "900 K": [0.48, 1.6, 15, 130]}, "b": {"300 K": [0.17, 1.7, 15, 74], "600 K": [0.14, 1.4, 12, 68], "900 K": [0.34, 1.1, 9.9, 61]}, "c": {"300 K": [0.055, 0.5, 4.0, 42], "600 K": [0.043, 0.42, 3.9, 39], "900 K": [0.15, 0.41, 3.8, 35]}}, "undoped_seebeck_coefficient_microvolt_per_K": {"300 K": 255, "600 K": 216, "900 K": 152}, "undoped_seebeck_coefficient_with_scattering_by_density_of_states_microvolt_per_K": {"300 K": 179, "600 K": 254, "900 K": 217}, "undoped_seebeck_coefficient_by_axis_microvolt_per_K": {"a": {"300 K": 255, "600 K": 246, "900 K": 192}, "b": {"300 K": 429, "600 K": 281, "900 K": 158}, "c": {"300 K": -114, "600 K": -20, "900 K": 16}}, "undoped_conductivity_over_relaxation_time_1e18_per_ohm_m_s": {"300 K": 7.2e-06, "600 K": 0.015, "900 K": 0.29}, "undoped_conductivity_over_relaxation_time_by_axis_1e18_per_ohm_m_s": {"a": {"300 K": 8.4e-06, "600 K": 0.021, "900 K": 0.43}, "b": {"300 K": 9.1e-06, "600 K": 0.018, "900 K": 0.31}, "c": {"300 K": 4.2e-06, "600 K": 0.0075, "900 K": 0.14}}, "undoped_carriers_of_each_sign_per_cm3": {"300 K": 35000000000000.0, "600 K": 8.6e+16, "900 K": 1.9e+18}, "fermi_level_below_the_valence_band_top_eV": {"300 K": [-0.06, 0.01, 0.12, 0.31], "600 K": [-0.19, -0.07, 0.08, 0.3], "900 K": [-0.29, -0.17, 0.02, 0.28]}, "conductivity_mass_in_electron_masses": {"300 K": [0.22, 0.22, 0.23, 0.33], "600 K": [0.24, 0.24, 0.26, 0.35], "900 K": [0.28, 0.28, 0.3, 0.38]}, "seebeck_mass_in_electron_masses": {"300 K": [0.63, 0.68, 0.88, 1.5], "600 K": [0.91, 0.93, 1.1, 1.4], "900 K": [1.1, 1.1, 1.2, 1.3]}, "highest_power_factor_over_relaxation_time_1e10_W_per_m_K2_s": {"300 K": 21, "600 K": 60, "900 K": 92}, "doping_at_that_power_factor_per_cm3": {"300 K": 6e+20, "600 K": 5e+20, "900 K": 5e+20}, "seebeck_coefficient_at_that_power_factor_microvolt_per_K": {"300 K": 62, "600 K": 116, "900 K": 151}, "with_a_coefficient_of_at_least_100_microvolt_per_K": {"highest_power_factor_over_relaxation_time_1e10_W_per_m_K2_s": {"300 K": 16}, "doping_at_that_power_factor_per_cm3": {"300 K": 1e+20}, "seebeck_coefficient_at_that_power_factor_microvolt_per_K": {"300 K": 101}}, "gap_of_these_bands_eV": 0.64}, "ground_state": {"method": "r²SCAN+rVV10", "program": "dft", "energy_above_hull_meV_per_atom": 41, "magnetic_order": "none"}, "notes_on_the_results": {"notes": ["The bands are r²SCAN's, corrected by a fit to HSE06's own levels at 47 k-points. Near the edges the fit misses a point that is left out of it by about 10 meV, on average.", "The bands have a gap of 0.64 eV, against a gap of 0.50 eV in r²SCAN with spin–orbit coupling. HSE06 was made self-consistent on a thin k-mesh, which can widen a narrow gap by about 0.05 eV.", "Within 0.3 eV of their top, the valence bands have maxima at a point near k = (0.06, 0.5, 0.47) (2 valleys, in one spin–orbit branch), at a point near k = (0, 0.5, 0.45) (one valley, in one spin–orbit branch), at a point near k = (0.25, 0.38, 0) (4 valleys, in one spin–orbit branch, 0.05 eV lower), at a point near k = (0.25, 0.38, 0) (4 valleys, in one spin–orbit branch, 0.17 eV lower) and further off at other points. Here k is in the reciprocal axes of the conventional cell. Near the conduction band's bottom the fit misses one of HSE06's own levels by 25 meV. Valleys with a barrier of under 15 meV between them count as one. Where the coupling parts the spins, a valley that is named for a point may lie beside it.", "The undoped crystal's own electrons and holes change the coefficient by 10 μV/K or more up to 10¹⁹ per cm³ at 900 K, and the second set's often at heavier doping and lower temperature too. Those values hang on the gap, and on giving electrons and holes the same relaxation time.", "The highest power factor is sought among the dopings of 10¹⁷ to 10²¹ per cm³ that give the coefficient the carriers' own sign, and leave the Fermi level within 0.5 eV of the gap. At 300 K its coefficient is under 100 μV/K in size, so the carriers' own conduction of heat would leave a poor thermoelectric."]}, "run_times": {"this_property": ["r²SCAN single point, 2 runs (16 atoms): 14 s (18 k-points) and 39 s (100 k-points) on 4 vCPUs (AMD EPYC).", "r²SCAN single point with band energies, 4 runs (16 atoms, 48 k-points): from 17 s (bands at 26 k-points) to 39 s (bands at 65 k-points) on 16 vCPUs, summing to 1.8 min.", "r²SCAN single point with band energies (16 atoms, 48 k-points, bands at 7 k-points): 32 s on 4 vCPUs (AMD EPYC).", "r²SCAN+SOC single point with band energies, 17 runs (16 atoms, 48 k-points): from 50 s (bands at 11 k-points) to 2.4 min (bands at 51 k-points) on 16 vCPUs, summing to 30 min.", "Gaussian-process model of a hybrid's correction to the bands, 4 runs: 10 to 14 s each on 4 vCPUs (AMD EPYC), summing to 48 s.", "HSE06+SOC single point with band energies, 6 runs (16 atoms, 8 k-points, light settings): from 4.3 min (bands at 6 k-points) to 5.1 min (bands at 9 k-points) on 32 vCPUs (AMD EPYC), summing to 28 min.", "BoltzTraP2, band interpolation and Boltzmann transport (16 atoms, 46 bands, 671 irreducible k-points): 19 s on 4 vCPUs (AMD EPYC).", "BoltzTraP2, band interpolation and search for valleys (16 atoms, 46 bands, 671 irreducible k-points): 13 s on 4 vCPUs (AMD EPYC).", "Together these used 24 vCPU-hours."]}}